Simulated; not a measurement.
{"formula": "MgTe", "space_group": "P6_3mc", "property": "point defect", "of": {"defect": "interstitial Te"}, "method": {"name": "HSE06 supercell at one k-point, with the atoms held where r²SCAN+rVV10 left them after a search in PBEsol, and corrected for its size", "program": "VASP 6.6.1, with our DFT code for the band gap and the permittivities, and pydefect 0.10.1 for the correction", "known_error": "This sort of defect wasn't checked systematically, but donors' levels deeper than 0.1 eV were 0.3 eV from measured ones on average, and anion vacancies' 0.5 eV."}, "notes": ["Charges from +4 to −2 were calculated, in a supercell of 48 atoms whose images lie 11.8 Å apart. There, at one mean-value k-point, away from Γ, VASP relaxed 28 defect structures with PBEsol, and then, with r²SCAN+rVV10, the best at each charge that the defect held. A relaxation stops, often at its first step in the second functional, once it is predicted to gain under 4 meV more in the first or 8 meV in the second, and that gain is counted. One that runs out of steps may have up to 50 meV left. The size correction (after Kumagai and Oba) uses a static permittivity of 7.1 to 7.5 by axis.", "Each charge's spin was chosen in PBEsol, at a k-point that splits degenerate levels, so a higher one may be the true one. Only the nearest neighbours are listed, so longer bonds may be left out.", "The remaining notes are on the crystal's structure and ground state.", "The gap in r²SCAN+rVV10 is typically 20 to 30% too narrow, by our tests.", "With spin–orbit coupling a gap in r²SCAN+rVV10 is usually too narrow, so it needn't be nearer the real one than the gap without."], "caution": "Some of these results are doubtful; see the notes after them.", "values": {"host_band_gap_eV": 3.38, "stable_charges": [2, 1, 0, -2], "transition_levels": [{"charges": "+2/+1", "above_valence_band_eV": 0.46, "below_conduction_band_eV": 2.92}, {"charges": "+1/0", "above_valence_band_eV": 0.55, "below_conduction_band_eV": 2.83}, {"charges": "0/-2", "above_valence_band_eV": 2.41, "below_conduction_band_eV": 0.96}]}, "structure": {"cell": {"a": 4.559, "c": 7.426}, "sites": [["Mg", "2b", "1/3", "2/3", 0], ["Te", "2b", "1/3", "2/3", 0.3762]], "relaxed_in": "r²SCAN+rVV10", "starting_structure": "a measured one from the Crystallography Open Database"}, "ground_state": {"method": "r²SCAN+rVV10", "program": "our DFT code", "energy_above_hull_meV_per_atom": 0, "magnetic_order": "none"}, "notes_on_the_results": {"notes": ["VASP then ran HSE06 on seven of the defect's structures and on the perfect cell, with the atoms held. Those are the states that were stable in r²SCAN or might become so, and the hybrid hasn't tested any other charge. The valence-band top is the perfect cell's highest level, moved by r²SCAN's step from its k-point to the true top, and the gap of 3.4 eV is HSE06's by our DFT code. These values leave out spin–orbit coupling, which narrows the ground state's gap by 0.26 eV.", "As the Fermi level rises through the gap, the defect's charge goes from +2 to +1, then 0, then −2. (+2/+1) lies 0.46 eV above the valence-band top and 2.92 eV below the conduction-band bottom. (+1/0) lies 0.55 eV above the valence-band top and 2.83 eV below the conduction-band bottom. (0/−2) lies 2.41 eV above the valence-band top and 0.96 eV below the conduction-band bottom. It takes more than one electron at once (negative U), and there the charge −1 lies 0.34 eV higher.", "Counting from the valence-band top, the study from r²SCAN+rVV10's energies, in the same gap, has (+2/+1) at 0.41 eV; (+1/0) at 0.60 eV; (0/−2) at 2.37 eV.", "At a charge of −2, it has 6 Mg at 2.89 to 2.92 Å and 3 Te at 3.46 Å. At a charge of 0, it has 3 Mg at 2.72 to 2.95 Å and 1 Te at 2.78 Å, and one Te atom has moved 1.5 Å away from it. At a charge of +1, with one unpaired electron and 66% of the atoms' spin on two Te, it has 1 Te at 2.73 Å and 3 Mg at 2.80 to 3.02 Å, and one Te atom has moved 1.5 Å away from it. At a charge of +2, it has 1 Mg at 2.76 Å and 3 Te at 2.81 to 3.21 Å, and one Mg atom has moved 1.7 Å away from it.", "At a charge of +4 and −2 at least one starting structure didn't settle, or rearranged the whole cell, and is left out.", "The charge +1 is stable by only 0.05 eV, which is within this method's error, so it may not be stable at all. HSE06 often makes so wide a gap too narrow, by a few tenths of an eV or, in the widest, by over 2 eV, so levels may lie further from one edge or both than is given, and one just inside the true gap may be missed."]}, "run_times": {"this_property": ["Our DFT code, r²SCAN single point, 2 runs (4 atoms): 2 s (75 k-points) and 3 s (320 k-points) on 4 vCPUs (AMD EPYC).", "Our DFT code, r²SCAN single point with band energies, 3 runs (4 atoms): from 2 s (75 k-points, bands at 3 k-points) to 5 s (75 k-points, bands at 60 k-points) on 4 vCPUs (AMD EPYC), summing to 10 s.", "Our DFT code, HSE06 single point with band energies (4 atoms, 48 k-points, bands at 3 k-points): 14 s on 16 vCPUs (Intel Xeon).", "Our DFT code, r²SCAN DFPT Γ-point phonons, permittivity and Born charges with their ground state (4 atoms, 75 k-points, 600-point k-mesh for the field's response in a reduced basis): 68 s on 4 vCPUs (AMD EPYC).", "pydefect, finite-size charge corrections, 43 runs: 2 to 3 s each on 4 vCPUs, summing to 98 s.", "Its runs, timed or not, include those on the perfect crystal, and the semilocal search for the defect's structures."]}}